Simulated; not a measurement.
{"formula": "CsPaPt2Sb2", "space_group": "P-3m1", "property": "band gap", "method": {"name": "HSE06, without phonons or spin–orbit coupling", "program": "dft", "known_error": "In our tests HSE06 closed several narrow gaps, of up to 0.3 eV, and an optical one of 0.75 eV. A zero can also be false where the real crystal has a lower symmetry."}, "notes": ["The remaining notes are on the crystal's structure and ground state.", "Few compounds of Pa have been made, so a missing competing phase is likelier than usual.", "DFT can miss strong correlation in the 5f bands of protactinium, so the real states at the Fermi level may be quite different."], "structure": {"cell": {"a": 4.414, "c": 10.196}, "sites": [["Cs", "1a", 0, 0, 0], ["Pa", "1b", 0, 0, 0.5], ["Pt", "2d", "1/3", "2/3", 0.3474], ["Sb", "2d", "1/3", "2/3", 0.7217]], "relaxed_in": "r²SCAN+rVV10", "starting_structure": "a calculated one from the Alexandria database"}, "values": {"band_gap_eV": 0.0, "band_gap_with_spin_orbit_eV": null}, "ground_state": {"method": "r²SCAN+rVV10", "program": "dft", "energy_above_hull_meV_per_atom": 9, "band_gap_eV": 0.0, "band_gap_with_spin_orbit_eV": 0.0, "magnetic_order": "none"}, "notes_on_the_results": {"notes": ["HSE06 with spin–orbit coupling wasn't run, since so plain a metal would have no gap with it either."]}, "run_times": {"this_property": ["HSE06 single point with band energies (6 atoms, 108 k-points, bands at 5 k-points): 83 s on 16 vCPUs (Intel Xeon)."]}}